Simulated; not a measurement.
{"formula": "ScVO4", "space_group": "I4_1/a", "property": "surface energy and band edges", "of": {"face": "(1 0 1)", "termination": "O, with O at 1.16 Å, V at 1.52 Å and O at 2.30 Å beneath it as cut"}, "method": {"name": "r²SCAN on a slab, with HSE06 for the band edges that are marked so", "program": "dft", "known_error": "In our tests on ten faces, ionisation energies were on average 0.4 eV off in HSE06 and 0.8 in r²SCAN, and up to 1.1 and 1.7 too low (MgO), and seven faces' affinities 0.3 and 0.4 eV off on average, and up to 0.9 and 1.2; the surface energy is untested."}, "notes": ["The band edges are the crystal's own, and leave out the face's states in the gap.", "The cut isn't flat, but goes round some atoms.", "The cut breaks 21.2 Sc–O (2.19 to 2.27 Å) bonds per nm², for the two new faces together.", "The slab is bare and stoichiometric. A learned potential (PET-OMat) chose its cut and starting positions, from which r²SCAN relaxed it, with its middle held. A reconstruction may have been missed.", "The remaining notes are on the crystal's structure and ground state.", "In our tests on thirteen oxides of pentavalent V, the gap in r²SCAN was from 13% narrower than the measured one to 30% wider, and more often wider."], "structure": {"origin_choice": 2, "cell": {"a": 4.851, "c": 10.622}, "sites": [["Sc", "4a", 0, 0.25, 0.125], ["V", "4b", 0, 0.25, 0.625], ["O", "16f", 0.1618, 0.0111, 0.2929]], "relaxed_in": "r²SCAN", "starting_structure": "a calculated one from the Open Quantum Materials Database", "slab": {"atoms": 60, "thickness_A": 22.1, "surface_cell": {"a": 4.85, "b": 6.32, "gamma": 112.6}}}, "values": {"surface_energy_J_per_m2": 1.08, "ionisation_energy_eV": 9.46, "electron_affinity_eV": 6.69, "ionisation_energy_hse06_eV": 10.29, "electron_affinity_hse06_eV": 6.31, "gap_at_face_eV": 2.32, "filled_surface_states_above_valence_top_eV": 0.45, "tensile_surface_stress_averaged_over_directions_N_per_m": 2.5, "outer_atoms_move_out_from_slab_middle_A": {"O": -0.11}}, "ground_state": {"method": "r²SCAN", "program": "dft", "energy_above_hull_meV_per_atom": 24, "magnetic_order": "none"}, "notes_on_the_results": {"notes": ["Another cut of this face gives 0.94 J/m².", "The remaining notes are on the crystal's structure and ground state.", "The crystal lies 24 meV per atom above another structure of this formula, a measured one (COD 4501809) in space group I4_1/amd."]}, "run_times": {"this_property": ["The learned potential PET-OMat, first guess at the structure, which DFT may not use (12 atoms): 10 s on 4 vCPUs (AMD EPYC).", "The learned potential PET-OMat, screening and relaxations of candidate slabs, 3 runs (at most 128 atoms): from 1.8 min (1 face) to 8.9 min (12 faces) on 16 vCPUs, summing to 14 min.", "r²SCAN relaxation in a fixed cell, 8 runs (cell with vacuum): from 34 s (24 atoms, 16 k-points, 7 steps) to 3.5 min (72 atoms, 9 k-points, 7 steps) on 16 vCPUs, summing to 13 min.", "r²SCAN single point, 8 runs: from 5 s (12 atoms, 5×5×5 k-mesh) to 2.1 min (48 atoms, 4 k-points, cell with vacuum) on 4 vCPUs (Intel Xeon), summing to 4.4 min.", "r²SCAN single point, 7 runs (cell with vacuum): from 12 s (36 atoms, 25 k-points) to 63 s (60 atoms, 20 k-points) on 16 vCPUs, summing to 3.6 min.", "r²SCAN single point with band energies, 4 runs (cell with vacuum): from 27 s (36 atoms, 25 k-points, bands at 38 k-points) to 90 s (60 atoms, 20 k-points, bands at 29 k-points) on 16 vCPUs (AMD EPYC), summing to 4.7 min.", "r²SCAN single point with band energies (12 atoms, 75 k-points, bands at 1 k-point): 5 s on 4 vCPUs (Intel Xeon).", "HSE06 single point with band energies (12 atoms, 75 k-points, bands at 1 k-point): 14 s on 16 vCPUs (AMD EPYC).", "HSE06 single point, 4 runs (cell with vacuum): from 1.9 min (36 atoms, 6 k-points) to 5.9 min (48 atoms, 4 k-points) on 16 vCPUs, summing to 15 min.", "Together these used 14 vCPU-hours.", "These runs were for 4 cuts of its faces together."]}}